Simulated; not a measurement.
{"formula": "Sr3Zn2Ge2", "space_group": "C2/m", "property": "orbital make-up of the electronic states", "method": {"name": "r²SCAN, with Löwdin's projections of the states", "program": "our DFT code", "known_error": "In our tests on 61 crystals, our DFT code and VASP agreed within 0.05 eV on a centre and 1 point on a share nine times in ten, but another choice of orbitals often changes a share by 10 to 60% of itself, and typically moves a centre by 0.1 eV, or by 0.3 for an early metal's d and 0.7 for a metal's p."}, "notes": ["Our DFT code projects the states on free atoms' orbitals, made orthogonal by Löwdin's method, and our own script averages over energy, so counts and shares are approximate.", "A shell's centre is the mean energy of the middle 80% of its filled states, over all its element's atoms, and its marks are the means around their 10% and 90% points. Its count includes its share of the bonds, so a formally empty shell has one too.", "In our tests against measurement (in arXiv:1505.05245 and arXiv:2007.11150), r²SCAN put the d states of Zn and Cd 1.6 to 3.2 eV too high.", "Energies are from the Fermi level, and states are counted down to −17 eV. A shell may have gaps between its marks, so its centre is a mean and needn't be a level. Weight in a distant band can pull a mark far out, and the centre too.", "Densities of states are of both spins, and are converged to about 5%, except beside narrow peaks and in dips. Those at the Fermi level are averaged over about 0.1 eV, so beside a steep edge they take in its tail.", "The rest of the states lies in shells that aren't named, such as most elements' outer s, or in no orbital, as between the atoms. Most metals' empty p shells aren't projected on, so their neighbours' counts and shares take in part of that weight.", "The empty d shell of Sr is projected on for the shares, and not for the counts.", "The d shell of Sr is wide enough to take in part of the neighbours' states, so its weight at the Fermi level can be too high."], "structure": {"cell": {"a": 11.484, "b": 4.723, "c": 7.542, "beta": 111.15}, "sites": [["Sr", "2a", 0, 0, 0], ["Sr", "4i", 0.1707, 0, 0.624], ["Zn", "4i", 0.307, 0, 0.0714], ["Ge", "4i", 0.4758, 0, 0.6634]], "relaxed_in": "r²SCAN", "starting_structure": "a calculated one from the Alexandria database"}, "values": {"filled_shells": {"Zn 3d": {"electrons_per_atom": 10.0, "centre_eV": -7.47, "lower_mark_eV": -7.7, "upper_mark_eV": -7.2}, "Ge 4s": {"electrons_per_atom": 1.7, "centre_eV": -8.02, "lower_mark_eV": -9.4, "upper_mark_eV": -4.4}, "Ge 4p": {"electrons_per_atom": 3.9, "centre_eV": -1.78, "lower_mark_eV": -4.3, "upper_mark_eV": -0.6}}, "states_at_the_fermi_level_per_eV_per_atom": 0.46, "mean_states_per_eV_per_atom_in_ranges_from_the_fermi_level": {"−1.5 to 0 eV": 0.54, "−0.3 to 0 eV": 0.37, "0 to 0.3 eV": 0.57, "0 to 1.5 eV": 0.49}, "shares_at_the_fermi_level_percent": {"Sr 4d": 44, "Ge 4p": 26, "Ge 4s": 2, "the rest": 28}, "states_at_the_fermi_level_per_eV_per_atom_of_its_element": {"Sr 4d": 0.47, "Zn 3d": 0.006, "Ge 4s": 0.033, "Ge 4p": 0.41}}, "ground_state": {"method": "r²SCAN", "program": "our DFT code", "energy_above_hull_meV_per_atom": 86, "magnetic_order": "none"}, "notes_on_the_results": {"notes": ["Within 1.5 eV of the Fermi level the density of states, per eV and atom and averaged over about 0.1 eV, is highest (0.79) at −0.80 eV. It stays above half of that from −2.68 to −0.53 eV, which reaches beyond those 1.5 eV. Within 1.5 eV of the Fermi level it is lowest (0.29) at −0.35 eV."]}, "run_times": {"this_property": ["Our DFT code, r²SCAN single point with density of states, 2 runs (7 atoms, 320 k-points, 2,250-point k-mesh for the density of states): 32 to 33 s each on 16 vCPUs (AMD EPYC).", "Of these, the runs added for the analysis of the shells (methods run: r²SCAN) used 8.8 vCPU-minutes.", "Of these, the runs added for the analysis of the Fermi level (methods run: r²SCAN) used 8.5 vCPU-minutes.", "A calculation may also rest on runs that weren't added for it."]}}